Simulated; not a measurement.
{"title": "an adsorbed TiI₃ taking I from the terrace, and leaving as TiI₄, on Ti(0001) with 1 I on the cell's terrace", "sort": "a metal adatom's uptake of a ligand, and its desorption", "process": "chemical etching, by neutral molecules or atoms in a vacuum, with no ions, light or solvent", "equation": "*TiI₃ + *I → TiI₄(g)", "notation": "A star marks an atom or group that is bound to the metal, and (g) one molecule in the gas. The adatom is written with every ligand that touches it, whether or not that also touches the terrace.", "surface": "Ti(0001), with one Ti adatom as *TiI₃, and 1 further I on the terrace in each cell (0.8 per nm²). A learned potential relaxed 240 arrangements, and DFT 3 of the lowest that have just those ligands on the adatom, a further I near it and a whole terrace. The lowest that kept those ligands and the terrace in DFT began the search for paths. But the energies count from a form that r²SCAN+rVV10 puts about 0.10 eV lower. It came from a later check, which compared the minima that DFT had already met with any new ones that a learned potential proposed and DFT relaxed, with the further I at any distance. Another may be lower still.", "series": [{"series": "A metal's adatom takes a ligand from the terrace and desorbs (the element that it takes: I; the atoms of that element that it already has: 3; its other ligands, which are O atoms: 0; the atoms of that element on the cell's terrace: 1)", "what_changes": "the metal and its face", "here": "Ti on Ti(0001)"}, {"series": "A metal's adatom takes a ligand from the terrace and desorbs (the metal and its face: Ti on Ti(0001); the atoms of that element that it already has: 3; its other ligands, which are O atoms: 0; the atoms of that element on the cell's terrace: 1)", "what_changes": "the element that it takes", "here": "I"}, {"series": "A metal's adatom takes a ligand from the terrace and desorbs (the metal and its face: Ti on Ti(0001); the element that it takes: I; its other ligands, which are O atoms: 0; the atoms of that element on the cell's terrace: 1)", "what_changes": "the atoms of that element that it already has", "here": 3}, {"series": "A metal's adatom takes a ligand from the terrace and desorbs (the metal and its face: Ti on Ti(0001); the element that it takes: I; the atoms of that element that it already has: 3; its other ligands, which are O atoms: 0)", "what_changes": "the atoms of that element on the cell's terrace", "here": 1}], "method": {"slab": "The slab was cut from the bulk crystal, with 4 atomic layers. The lowest 2 are held at the bulk's places. For this record DFT relaxed all but the 32 held atoms of the slab's 69 (Ti₆₅I₄), in a periodic cell of 11.71 by 11.71 Å at 120° (1.19 nm²) that is 22.5 Å high.", "dft": "Plane-wave PAW DFT, with a cutoff of 510 eV (around which the plane waves fade out), a 3×3 mesh of k-points centred on Γ, Gaussian smearing of 0.2 eV and a dipole correction. Each gas is one molecule in a box, at the same cutoff. Structures were converged on r²SCAN+rVV10's own forces, to 0.03 eV/Å unless a doubt says otherwise, by our optimiser, in which a learned potential only chooses the next point. Each energy is then a single point with a search for lower electronic states, magnetic ones included. That search keeps the metal's magnetic order.", "search": "Paths were searched with the potential PET-MAD (PET-MAD-S 1.6, learned from r²SCAN without spin), with D3(BJ) added. From 2 choices of reacting atoms it relaxed 94 poses with the bonds half made, tried to climb from 2 of them to saddles, and drove the bonds from 26 other starts, and found 3 paths, repeats included. The choices were of these sorts: with I pulled along the terrace; with I pulled off the terrace. One of the lowest paths was then tried in DFT. Each saddle has a negative curvature in DFT, and was followed down on both sides. A lower path, or another reaction altogether, may exist. Beside those counts, a second search from 20 new starts, with another learned potential, offered DFT one further path. The path that is given came from it. A further search with the first potential set a terrace's I down all around the group, and pulled it in from 3 places where it came to rest. That gave no path, or none that looked clearly better, for DFT to follow. The path leaves out a move of over 1 Å on the terrace. So a learned potential tried 262 hops, turns and uptakes, in search of a whole route, with any minima that the terrace's symmetry or an exchange of like atoms relates taken as one. DFT sized 2 routes, by a few steps of relaxation at new minima, and across the proposed modes of new saddles.", "zero_point_terms": "They are harmonic, from the vibrations of 8 atoms at and around the reacting bonds, with all the others held.", "warnings": "The optimiser's points go through the program's interface for dynamics, which can warn of a trajectory's energy whenever the search jumps to an unrelated structure. A real change of electronic state at a given structure shows against its single point, and is then listed as a doubt."}, "known_errors": ["This sort of step hasn't been checked against measurements. In a related check of 14 measured bonds of H, O, Cl and I atoms to metals, r²SCAN+rVV10 overbound by a mean 12% (28% in the four with a halogen), where RPBE erred by 5%.", "In 25 such steps whose site and path were searched again, from other seeds and harder, the barrier moved by a mean 0.09 eV (16%). It fell by 0.1 to 0.2 eV in four, and rose by 0.1 to 0.5 eV in six. ", "Energies are electronic ones, extrapolated to no smearing, with no zero-point, thermal or entropy terms and no spin–orbit coupling. They hold for this slab and coverage, and the slab's size wasn't varied for this case.", "The adatom stands for one that a step edge, an ion or earlier etching has supplied, and the cost of making it isn't included. Real metals often etch through a thicker reacted layer, or as dimers and trimers, which weren't calculated."], "reacting_bonds": {"mechanism_searched": "The adatom binds one more I, which may also stay bound to the terrace. The path ends at the adsorbed TiI₄, if that has a minimum, and the desorption is then given only as an energy.", "bonds_to_form": ["Ti65–I69"], "bonds_free_to_break_or_stay": ["Ti63–I69", "Ti62–I69", "Ti51–I69"]}, "outcome": "One saddle was found on the path. The step's largest rise is from the surface before the step to the products apart. The barrier counts from before a move of 1.2 Å to the path's start, whose own saddle wasn't located. At the path's end the new ligand is on 3 terrace atoms.", "values": [{"quantity": "barrier", "definition": "The energy of the saddle less that of the surface before the step. The path itself starts 0.09 eV above the latter, and no saddle between those two was converged.", "eV": {"r²SCAN+rVV10": 0.52, "rev-vdW-DF2": 0.48, "RPBE": 0.58}, "agreement": "The slab's 2 methods with dispersion span 0.04 eV, or 8% of r²SCAN+rVV10's value.", "zero_point_term_to_add_eV": {"r²SCAN+rVV10": -0.01}}, {"quantity": "reverse barrier", "definition": "The energy of the saddle less that of the path's end.", "eV": {"r²SCAN+rVV10": 0.08, "rev-vdW-DF2": -0.01, "RPBE": 0.03}, "agreement": "The slab's 2 methods with dispersion lie on both sides of zero, and span 0.09 eV.", "zero_point_term_to_add_eV": {"r²SCAN+rVV10": -0.01}}, {"quantity": "largest rise", "definition": "Each method's own largest rise from one state to a later one, between the reactants and the products, among the states that it calculated. In r²SCAN+rVV10 it's from the surface before the step to the products apart.", "eV": {"r²SCAN+rVV10": 6.83, "rev-vdW-DF2": 6.7, "RPBE": 4.69}, "agreement": "The slab's 2 methods with dispersion span 0.13 eV, or 2% of r²SCAN+rVV10's value.", "zero_point_term_to_add_eV": {"r²SCAN+rVV10": 0.0}}, {"quantity": "reaction energy", "definition": "The energy of the products apart less that of the surface before the step. It's negative where the step releases energy. The surface after was relaxed from this path's end, and may not be in its lowest form.", "eV": {"r²SCAN+rVV10": 6.83, "rev-vdW-DF2": 6.7, "RPBE": 4.69}, "zero_point_term_to_add_eV": {"r²SCAN+rVV10": 0.0}}, {"quantity": "reaction energy before anything leaves", "definition": "The energy of the path's end less that of the surface before the step. The path's end may not be the adsorbed product's lowest form.", "eV": {"r²SCAN+rVV10": 0.45, "rev-vdW-DF2": 0.49, "RPBE": 0.55}, "zero_point_term_to_add_eV": {"r²SCAN+rVV10": 0.0}}, {"quantity": "desorption energy of what leaves", "definition": "The energy of the products apart less that of the path's end. It includes the surface's relaxation afterwards, and no barrier to it was searched for. The path's end may not be the adsorbed product's lowest form.", "eV": {"r²SCAN+rVV10": 6.38, "rev-vdW-DF2": 6.21, "RPBE": 4.14}, "zero_point_term_to_add_eV": {"r²SCAN+rVV10": 0.0}}], "rate_constants": {"about": "log₁₀ of rates in s⁻¹ over one saddle at one site, by harmonic transition-state theory. Each takes its method's energies, and r²SCAN+rVV10's quantum vibrations of the atoms that the zero-point terms cover, with those under 50 cm⁻¹ raised to that. The spread is that of the methods with dispersion. It isn't the whole error, since tunnelling, other paths, anharmonic motion and the other atoms' entropy are left out. None is given where a barrier is too low for the theory, or from a molecule that the method binds by under 3kT. They haven't been checked against measurements, and aren't rates of growth or etching.", "tables": [{"of": "From the surface before the step over the saddle. The products lie above this saddle, so the whole step can be far slower.", "rates": [{"celsius": 25, "log10_per_second": {"r²SCAN+rVV10": 3.3, "rev-vdW-DF2": 4.1, "RPBE": 2.4}, "spread_in_decades": 0.8}, {"celsius": 250, "log10_per_second": {"r²SCAN+rVV10": 7.1, "rev-vdW-DF2": 7.6, "RPBE": 6.6}, "spread_in_decades": 0.5}, {"celsius": 600, "log10_per_second": {"r²SCAN+rVV10": 9.1, "rev-vdW-DF2": 9.4, "RPBE": 8.8}, "spread_in_decades": 0.3}]}, {"of": "Backwards from the path's end over the saddle.", "rates": [{"celsius": 25, "log10_per_second": {"r²SCAN+rVV10": 11.1, "rev-vdW-DF2": null, "RPBE": null}}, {"celsius": 250, "log10_per_second": {"r²SCAN+rVV10": 11.6, "rev-vdW-DF2": null, "RPBE": null}}, {"celsius": 600, "log10_per_second": {"r²SCAN+rVV10": 11.9, "rev-vdW-DF2": null, "RPBE": null}}]}]}, "notes": ["A separate search found no form of the adsorbed product that lies more than 0.05 eV below the path's end in r²SCAN+rVV10.", "rev-vdW-DF2's values are less sure, since the program warned of the surface before the step and the surface after the step (changed order, unconfirmed state).", "In rev-vdW-DF2 the atoms' moments differ much from r²SCAN+rVV10's in the surface before the step, the saddle, the path's end and the surface after the step.", "In RPBE the atoms' moments differ much from r²SCAN+rVV10's in the surface before the step, the saddle, the path's end and the surface after the step."], "states": {"about": "All of these are r²SCAN+rVV10's, unless a key names another method. An atom's number is its place in the cell, and a bonded neighbour is any atom within about 1.3 times the sum of the covalent radii, which at a saddle can be a mere contact. Energies count from the surface before the step, with any arriving gas far away. An imaginary wavenumber is from DFT's curvature along a direction that the optimiser's model gave, so its size is a lower limit. Bader's charges are left out where their basins were doubtful, and on a slab with covalent bonds between like atoms, where their signs can mislead. Löwdin's are on another scale, and are too positive by the electrons that their orbitals miss, as their mean shows. Atoms' moments are Hirshfeld's. Where a molecule has no bound empty level, its LUMO is a state of its box. A d band's centre is taken from 10 eV below the Fermi level to 5 eV above. The dipole is the whole cell's, and is positive where its positive end is on top.", "in_order": [{"state": "the surface before the step", "is": "a minimum", "energy_eV": 0.0, "lengths_Å": {"Ti65–I69": 5.97, "Ti63–I69": 2.87, "Ti62–I69": 2.88, "Ti51–I69": 2.87}, "bonded_neighbours_Å": {"Ti51": "9 Ti at 2.78 to 3.05, I69 2.87", "Ti62": "9 Ti at 2.77 to 3.08, I69 2.88", "Ti63": "9 Ti at 2.80 to 3.05, I69 2.87", "Ti65": "Ti54 2.27, Ti58 3.14, Ti59 3.15, Ti55 3.32, Ti53 3.33, Ti50 3.37, Ti49 3.42, I67 2.89, I66 2.95, I68 2.96", "I69": "Ti51 2.87, Ti63 2.87, Ti62 2.88"}, "loewdin_charges_e": {"Ti51": 0.23, "Ti62": 0.25, "Ti63": 0.25, "Ti65": 0.47, "I69": -0.22, "mean of all atoms": 0.16}, "moments_muB": {"cell": 7.24, "Ti51": -1.12, "Ti62": -1.22, "Ti63": -1.18, "Ti65": 0.86, "I69": -0.17}, "work_function_eV": 3.85, "d_band_centres_from_the_fermi_level_eV": {"Ti51": 0.95, "Ti62": 0.98, "Ti63": 0.96, "Ti65": 0.93}, "cell's_moment_by_method_muB": {"r²SCAN+rVV10": 7.2, "rev-vdW-DF2": 13.7, "RPBE": 7.5}, "dipole_e_Å": 0.16}, {"state": "the path's start", "is": "a minimum", "energy_eV": 0.09, "lengths_Å": {"Ti65–I69": 4.91, "Ti63–I69": 2.88, "Ti62–I69": 2.89, "Ti51–I69": 2.86}, "other_bonds_since_the_reactants": "Ti54–I67 formed, and Ti49–Ti65 and Ti50–Ti65 parted"}, {"state": "the saddle", "is": "a saddle", "energy_eV": 0.52, "lengths_Å": {"Ti65–I69": 3.37, "Ti63–I69": 2.79, "Ti62–I69": 2.98, "Ti51–I69": 3.7}, "angles_deg": {"Ti63–I69–Ti65": 75, "Ti62–I69–Ti65": 97, "Ti51–I69–Ti65": 127}, "imaginary_wavenumber_per_cm": 50, "bonded_neighbours_Å": {"Ti51": "9 Ti at 2.75 to 3.05", "Ti62": "9 Ti at 2.82 to 3.04, I69 2.98", "Ti63": "I69 2.79, 9 Ti at 2.80 to 3.05", "Ti65": "Ti58 2.63, Ti59 2.78, Ti54 2.82, I68 2.92, I66 2.95, I67 3.05, I69 3.37", "I69": "Ti63 2.79, Ti62 2.98, Ti65 3.37"}, "loewdin_charges_e": {"Ti51": 0.21, "Ti62": 0.26, "Ti63": 0.25, "Ti65": 0.43, "I69": -0.28, "mean of all atoms": 0.16}, "moments_muB": {"cell": 8.44, "Ti51": -1.32, "Ti62": -1.29, "Ti63": -0.97, "Ti65": 1.36, "I69": -0.14}, "work_function_eV": 3.66, "dipole_e_Å": 0.28, "other_bonds_since_the_reactants": "Ti54–I67 formed, and Ti49–Ti65, Ti50–Ti65, Ti54–Ti65 and Ti55–Ti65 parted"}, {"state": "the path's end", "is": "a minimum", "energy_eV": 0.45, "lengths_Å": {"Ti65–I69": 2.98, "Ti63–I69": 2.85, "Ti62–I69": 2.97, "Ti51–I69": 4.17}, "bonded_neighbours_Å": {"Ti51": "9 Ti at 2.73 to 2.96", "Ti62": "9 Ti at 2.81 to 2.98, I69 2.97", "Ti63": "9 Ti at 2.81 to 2.98, I69 2.85", "Ti65": "Ti58 2.64, Ti54 2.72, Ti59 2.95, I67 2.96, I69 2.98, I68 3.03, I66 3.05", "I69": "Ti63 2.85, Ti62 2.97, Ti65 2.98, Ti58 3.11"}, "loewdin_charges_e": {"Ti51": 0.18, "Ti62": 0.24, "Ti63": 0.24, "Ti65": 0.44, "I69": -0.2, "mean of all atoms": 0.16}, "moments_muB": {"cell": 8.28, "Ti51": -1.32, "Ti62": -1.18, "Ti63": -1.06, "Ti65": 1.39, "I69": -0.11}, "work_function_eV": 3.69, "dipole_e_Å": 0.26, "other_bonds_since_the_reactants": "Ti54–I67 and Ti58–I69 formed, and Ti49–Ti65, Ti50–Ti65, Ti55–Ti65 and Ti58–I68 parted"}, {"state": "the surface after the step", "is": "a minimum", "bonded_neighbours_Å": {"Ti51": "9 Ti at 2.77 to 2.93", "Ti62": "9 Ti at 2.78 to 2.93", "Ti63": "9 Ti at 2.77 to 2.93"}, "loewdin_charges_e": {"Ti51": 0.2, "Ti62": 0.21, "Ti63": 0.2, "mean of all atoms": 0.18}, "moments_muB": {"cell": 0.58, "Ti51": -1.5, "Ti62": -1.5, "Ti63": -1.5}, "work_function_eV": 4.06, "cell's_moment_by_method_muB": {"r²SCAN+rVV10": 0.6, "rev-vdW-DF2": 13.9, "RPBE": 1.9}, "dipole_e_Å": 0.01}, {"state": "the leaving gas", "is": "a molecule of TiI₄", "lengths_Å": {"Ti65–I69": 2.54}, "bonded_neighbours_Å": {"Ti65": "I66 2.54, I68 2.54, I67 2.54, I69 2.54", "I69": "Ti65 2.54"}, "bader_charges_e": {"Ti65": 1.68, "I69": -0.42}, "loewdin_charges_e": {"Ti65": 0.82, "I69": -0.16, "mean of all atoms": 0.03}, "homo_lumo_gap_eV": {"r²SCAN+rVV10": 2.63}}]}, "structures": {"about": "Positions in Å of the reacting groups and the atoms that hold them, with the vacuum along +z. The minima and saddles are r²SCAN+rVV10's. The slab is periodic in its plane, so two bonded atoms may be printed a cell apart.", "the path's start": "Ti49 1.48 0.78 13.00; Ti50 0.01 3.38 13.02; Ti51 10.32 5.91 12.96; Ti53 4.40 0.85 13.11; Ti54 2.96 3.40 12.74; Ti55 1.47 5.91 13.08; Ti57 7.32 0.84 12.98; Ti58 5.73 3.41 12.87; Ti59 4.37 5.82 12.89; Ti60 2.92 8.46 13.01; Ti62 8.78 3.33 13.03; Ti63 7.24 5.89 13.08; Ti65 4.11 4.08 14.99; I66 3.07 6.75 15.41; I67 1.64 2.55 15.29; I68 5.96 1.88 15.39; I69 8.90 5.11 15.30", "the saddle": "Ti49 1.48 0.85 13.05; Ti50 -0.01 3.42 13.03; Ti51 10.23 5.88 12.95; Ti53 4.38 0.80 13.05; Ti54 3.05 3.42 12.75; Ti55 1.48 5.92 13.15; Ti57 7.33 0.84 13.02; Ti58 5.76 3.37 12.85; Ti59 4.36 5.80 12.83; Ti60 2.89 8.46 13.00; Ti62 8.79 3.41 13.06; Ti63 7.19 5.94 13.05; Ti65 4.52 4.12 15.05; I66 3.26 6.77 15.39; I67 1.78 2.80 15.28; I68 5.77 1.52 15.44; I69 7.80 4.78 15.52", "the path's end": "Ti49 1.47 0.84 13.02; Ti50 -0.04 3.41 13.02; Ti51 10.25 5.91 12.89; Ti53 4.35 0.88 13.06; Ti54 3.02 3.37 12.76; Ti55 1.47 5.92 13.13; Ti57 7.28 0.82 13.08; Ti58 5.80 3.46 12.85; Ti59 4.36 5.77 12.87; Ti60 2.93 8.44 13.03; Ti62 8.77 3.40 13.05; Ti63 7.32 5.98 13.03; Ti65 4.39 3.80 15.07; I66 3.24 6.61 15.42; I67 1.65 2.71 15.28; I68 5.56 1.05 15.59; I69 7.28 4.42 15.41"}, "notes_on_the_results": {"doubts": ["This slab's lowest state is magnetic in r²SCAN+rVV10, and more weakly so in RPBE, which wasn't checked against a measurement."]}, "run_times": ["search for an adatom's site with the learned potential PET-MAD and D3(BJ), 2 runs (69 atoms): 454 to 681 s each on 16 vCPUs (AMD EPYC, Intel Xeon).", "r²SCAN+rVV10 relaxation, with the learned potential PET-MAD choosing the steps, 10 runs (64 to 69 atoms): 317 to 1,935 s each on 32 vCPUs (AMD EPYC, AMD EPYC 9755, Intel Xeon).", "r²SCAN+rVV10 single point, with a search for lower electronic states, 12 runs (64 to 69 atoms): 278 to 860 s each on 32 vCPUs (AMD EPYC, AMD EPYC 9755, Intel Xeon, Intel Xeon 6975P-C).", "r²SCAN+rVV10 relaxations of a molecule in the DFT code, from several shapes and spins (5 atoms): 228 s on 8 vCPUs (Intel Xeon).", "search for the step's paths with the learned potential PET-MAD and D3(BJ) (69 atoms): 799 s on 16 vCPUs (Intel Xeon).", "starts for a second search with the learned potential PET-MAD and D3(BJ) (69 atoms): 282 s on 8 vCPUs (AMD EPYC).", "searches for saddles and their ends with a learned potential, and not DFT, 6 runs (69 atoms): 10 to 113 s each on one shared H100.", "single points on a second search's paths with the learned potential PET-MAD and D3(BJ) (69 atoms): 25 s on 4 vCPUs (Intel Xeon).", "r²SCAN+rVV10 search for saddles and their ends in the DFT code, with the learned potential PET-MAD choosing the steps (69 atoms): 15,249 s on 32 vCPUs (Intel Xeon).", "r²SCAN+rVV10 relaxation of a molecule in the DFT code, with the learned potential PET-MAD choosing the steps, 2 runs (5 atoms): 27 to 46 s each on 8 vCPUs (AMD EPYC, Intel Xeon).", "r²SCAN+rVV10 single point of a molecule in the DFT code, with a search for lower electronic states, 2 runs (5 atoms): 41 to 68 s each on 8 vCPUs (AMD EPYC 9755, Intel Xeon).", "rev-vdW-DF2 single point of a molecule in the DFT code, with a search for lower electronic states (5 atoms): 81 s on 8 vCPUs (Intel Xeon).", "RPBE single point of a molecule in the DFT code, with a search for lower electronic states (5 atoms): 56 s on 8 vCPUs (Intel Xeon).", "rev-vdW-DF2 single point, with a search for lower electronic states, 2 runs (69 atoms): 545 to 2,311 s each on 32 vCPUs (Intel Xeon 6975P-C, Intel Xeon Platinum 8488C).", "RPBE single point, with a search for lower electronic states, 2 runs (69 atoms): 259 to 373 s each on 32 vCPUs (Intel Xeon 6975P-C).", "rev-vdW-DF2 single points on 3 structures in the DFT code, with a search for lower electronic states (69 atoms): 1,933 s on 32 vCPUs (AMD EPYC 9755).", "RPBE single points on 3 structures in the DFT code, with a search for lower electronic states (69 atoms): 1,070 s on 32 vCPUs (Intel Xeon).", "r²SCAN+rVV10 force constants by finite differences in the DFT code, 4 runs (64 to 69 atoms): 787 to 3,232 s each on 32 vCPUs (AMD EPYC, AMD EPYC 9755, Intel Xeon).", "r²SCAN+rVV10 force constants by finite differences in the DFT code (5 atoms): 424 s on 8 vCPUs (Intel Xeon).", "search for paths from an adatom's other sides with the learned potential PET-MAD and D3(BJ) (69 atoms): 691 s on 16 vCPUs (Intel Xeon).", "relaxations with a learned potential, and not DFT (69 atoms): 1 s on one shared H100.", "r²SCAN+rVV10 rough relaxation of a proposed saddle across its mode in the DFT code, with the learned potential PET-MAD choosing the steps, 2 runs (69 atoms): 595 to 822 s each on 32 vCPUs (AMD EPYC 9755).", "r²SCAN+rVV10 rough relaxation of a proposed minimum in the DFT code, with the learned potential PET-MAD choosing the steps (69 atoms): 678 s on 32 vCPUs (AMD EPYC 9755)."]}